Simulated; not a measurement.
{"material": "amorphous SiO₂/largely crystalline HfO₂ with an oxide layer of 75% V and 25% Zr", "family": "dipole layers between amorphous silica and largely crystalline hafnia", "design": {"dopant": "Zr", "codopant": "V", "share": 75}, "added_cations_1e14_per_cm2": {"V": 5.44, "Zr": 1.81}, "method": "Learned potentials made this structure. NEP89 quenched the two films, and PET-MAD relaxed them, and then, with every mass set to 25 u, melted the middle of the stack at 5000 K, held it at 3200 K for 4.5 ps, cooled it to 1400 K in 9 ps and then to 100 K, and relaxed it. r²SCAN at 500 eV (PAW, Γ point, dipole correction) then relaxed it for up to 12 steps, towards 0.12 eV/Å. Atoms tagged 0 stayed where the potentials put them, and those tagged 2 moved as one body. The undoped stacks' and crystalline oxides' values were calculated beforehand in the DFT code, with the same PAW files. A threshold shift is the vacuum step of a blank, which is the same stack with a layer of HfO₂, less this stack's.", "check_against_measurements": "This method missed its check: for six elements, differences between mean shifts were 0.32 V off, where 0.25 was allowed and predicting no change gives 0.44. That supports a large change's direction, and not its size. The other quantities are unchecked. No measured shift was compared for V. No measured shift was compared for Zr.", "limits": "There is no silicon channel, gate metal or fixed charge, and the layer was put at the interface by hand. The potentials have no explicit long-range electrostatics. PET-MAD's energies favour large dipoles more than r²SCAN's do, so it probably exaggerates differences between layers. The slab's free faces can set its gap. The melt's height is fixed by an assumed volume for each oxide, which the added thickness mostly repeats.", "note": "This is one small glass. Its step scatters from glass to glass by 0.6 to 1.2 V, depending on the layer, so only the mean of many is a prediction. A state's shares are as the DFT code divides it among the atoms, and another division would give other shares.", "zero_of_the_shifts": "The blank only adds HfO₂ to HfO₂, which should shift nothing, yet its vacuum step lies 0.26 ± 0.05 V from that of the stack with no layer, for an unknown cause. So the zero of these shifts is unsure by about that much, and those from the blank were mostly more negative than the measured ones. This layer's mean shift is negative from the blank and positive from the stack with no layer, so the calculation doesn't show which way it moves a threshold.", "threshold_shift_of_all_cells_V": {"mean": -0.141, "standard_error": 0.065, "cells": 125, "mean_from_the_stack_with_no_layer": 0.126}, "r2SCAN": {"vacuum_step_hafnia_less_silica_eV": -1.397, "slab_gap_eV": 2.004, "highest_filled_state_shares": {"O": 0.94, "Si": 0.0, "Hf": 0.02, "Zr": 0.01, "V": 0.03}, "lowest_empty_state_shares": {"O": 0.24, "Si": 0.0, "Hf": 0.03, "Zr": 0.0, "V": 0.73}, "threshold_shift_V": -0.147, "largest_force_left_eV_per_angstrom": 0.097, "dopants": {"V": {"effective_coordination_number": 4.03, "oxygen_bond_angstrom": 1.727, "share_of_its_oxygens_on_Si": 0.16, "share_of_its_oxygens_on_Hf": 0.6}, "Zr": {"effective_coordination_number": 5.56, "oxygen_bond_angstrom": 2.089, "share_of_its_oxygens_on_Si": 0.25, "share_of_its_oxygens_on_Hf": 0.25}}, "Si_O_Si_bridges": 45, "oxygens_on_one_Si": 6, "O_O_bonds": 0}, "structure_from_the_learned_potentials": {"cell_angstrom": [10.5, 10.5, 30.0], "elements": "O Si Si Si O O O Si O O O O O O O Si O O Si Si O O Si O O Si O O Si O Si O Si O Si O O O Si O O O O O Si Si O O O Si O O O O Si O O Si O O O O O Si O Si O Si Si Si O O O O O Hf O Hf O O Hf Hf Hf Hf Hf O O O Hf O O O O Hf O Hf O O O O O O O O O O O O O Hf O Hf Hf O Hf Hf O O O O Hf Hf O O O Hf O O Hf O Hf Hf Hf O O O Hf O O O O Hf O O Zr O O O O O O O O O V O O V O V O O O O V V V O O Zr O", "tags": "111010100110101011000100100011101000011111101111011010101000010100111010111121111111212121222221221212221222122122211111211122211122221122122121111111111111111111111111111", "positions_angstrom": [[2.208, 7.835, 13.323], [6.242, 9.864, 10.286], [1.424, 10.006, 11.121], [6.634, 8.382, 7.56], [4.835, 1.267, 12.55], [3.826, 2.789, 8.875], [7.557, 10.499, 10.972], [9.465, 2.589, 8.328], [0.504, 2.255, 7.864], [7.039, 7.862, 12.99], [0.93, 8.646, 10.358], [0.215, 10.23, 7.822], [5.493, 8.75, 11.164], [9.564, 5.928, 6.141], [5.118, 0.526, 10.018], [0.152, 10.073, 6.186], [8.557, 3.743, 12.432], [6.324, 2.856, 10.985], [8.408, 1.641, 5.891], [4.251, 2.934, 7.336], [5.741, 6.997, 7.562], [3.082, 10.153, 11.368], [5.97, 5.375, 7.483], [7.142, 5.053, 6.419], [6.843, 5.36, 11.571], [5.689, 0.572, 6.153], [8.088, 7.968, 7.017], [10.138, 7.206, 8.451], [9.544, 2.86, 11.504], [0.449, 3.588, 11.695], [6.077, 4.424, 10.481], [8.391, 1.663, 7.526], [3.354, 3.592, 10.153], [6.766, 9.087, 9.003], [2.854, 0.858, 6.199], [1.548, 0.157, 5.527], [4.211, 0.313, 5.483], [1.129, 0.716, 10.045], [10.286, 7.506, 10.086], [0.053, 2.564, 15.698], [4.476, 4.641, 10.631], [8.87, 9.631, 13.086], [2.017, 4.416, 9.837], [4.683, 4.481, 7.036], [8.614, 8.093, 12.676], [5.492, 8.187, 12.671], [4.675, 9.186, 13.631], [9.222, 2.633, 9.923], [3.076, 2.492, 6.274], [6.122, 2.256, 12.542], [0.22, 6.08, 10.698], [6.43, 4.784, 8.919], [9.016, 7.872, 11.081], [9.149, 4.119, 7.932], [7.309, 4.632, 12.988], [2.651, 0.53, 7.809], [2.231, 5.28, 12.277], [9.586, 7.378, 6.918], [9.504, 0.503, 5.493], [8.792, 3.213, 5.492], [6.974, 1.133, 5.303], [3.138, 2.304, 11.106], [6.045, 9.573, 6.648], [4.041, 0.957, 11.159], [5.433, 1.809, 7.19], [8.686, 4.574, 6.438], [9.606, 1.362, 12.065], [8.335, 0.426, 12.337], [1.17, 4.893, 11.13], [1.196, 0.878, 8.443], [7.278, 1.318, 13.16], [10.424, 8.464, 6.02], [8.558, 2.584, 21.02], [2.776, 9.095, 15.751], [1.299, 2.657, 20.98], [8.429, 6.606, 18.492], [10.136, 1.269, 22.882], [3.235, 3.834, 20.473], [4.685, 10.211, 20.342], [6.699, 7.573, 19.087], [5.086, 1.289, 19.07], [10.153, 4.101, 20.435], [10.098, 9.179, 20.594], [6.62, 9.034, 20.564], [6.636, 5.048, 24.271], [1.436, 5.097, 20.404], [4.888, 9.0, 24.635], [4.961, 2.544, 20.936], [4.888, 7.632, 23.165], [7.812, 2.916, 16.69], [3.132, 3.797, 22.685], [6.636, 6.516, 22.876], [10.14, 3.797, 22.688], [10.136, 5.046, 24.273], [3.134, 1.268, 22.879], [6.707, 3.94, 20.582], [4.884, 3.75, 24.635], [1.389, 8.996, 24.637], [2.375, 1.162, 14.666], [10.135, 6.516, 22.88], [5.022, 7.833, 21.051], [1.388, 3.75, 24.647], [1.386, 0.939, 24.697], [8.386, 0.943, 24.696], [2.383, 8.994, 18.505], [8.383, 6.194, 24.694], [6.643, 3.795, 22.687], [4.887, 0.941, 24.689], [5.253, 2.577, 17.453], [4.887, 2.382, 23.164], [6.644, 9.045, 22.682], [1.233, 1.41, 19.294], [1.386, 7.631, 23.162], [1.385, 6.193, 24.694], [8.387, 7.633, 23.163], [1.23, 6.694, 19.085], [9.736, 0.38, 19.263], [10.019, 7.901, 18.992], [9.452, 7.202, 13.748], [1.174, 7.906, 21.028], [10.136, 10.293, 24.268], [3.062, 8.987, 20.561], [6.939, 2.338, 19.316], [8.352, 5.159, 20.384], [3.138, 6.517, 22.88], [6.639, 10.296, 24.267], [10.138, 9.046, 22.681], [1.438, 10.358, 20.545], [4.949, 6.423, 19.384], [8.392, 8.033, 21.043], [1.386, 2.384, 23.171], [8.388, 2.386, 23.169], [3.136, 10.293, 24.266], [8.392, 3.751, 24.646], [8.786, 7.498, 16.51], [1.8, 6.338, 17.269], [3.135, 5.045, 24.271], [6.64, 1.267, 22.877], [4.967, 5.068, 20.9], [4.888, 6.193, 24.697], [8.39, 9.0, 24.638], [3.349, 5.279, 16.737], [3.136, 9.045, 22.68], [3.66, 4.818, 18.714], [2.756, 9.815, 13.827], [4.344, 7.316, 17.437], [2.491, 3.491, 16.361], [8.24, 0.022, 21.207], [10.28, 2.865, 18.788], [1.062, 10.087, 12.667], [1.551, 1.051, 17.318], [4.546, 10.246, 17.619], [3.229, 5.827, 14.792], [10.178, 5.283, 15.558], [3.558, 8.921, 17.246], [6.953, 0.008, 19.128], [7.621, 5.491, 14.296], [1.659, 2.052, 15.943], [3.147, 2.112, 19.25], [8.928, 6.352, 15.256], [6.09, 3.609, 13.421], [6.331, 4.866, 18.724], [3.119, 7.092, 19.818], [4.671, 6.766, 12.658], [6.358, 3.84, 17.178], [3.076, 6.433, 13.263], [8.236, 1.056, 19.874], [8.062, 5.299, 16.987], [10.112, 5.338, 18.603], [9.567, 3.842, 16.999], [5.416, 4.806, 16.202]]}, "structure_after_r2SCAN": {"cell_angstrom": [10.5, 10.5, 30.0], "elements": "O Si Si Si O O O Si O O O O O O O Si O O Si Si O O Si O O Si O O Si O Si O Si O Si O O O Si O O O O O Si Si O O O Si O O O O Si O O Si O O O O O Si O Si O Si Si Si O O O O O Hf O Hf O O Hf Hf Hf Hf Hf O O O Hf O O O O Hf O Hf O O O O O O O O O O O O O Hf O Hf Hf O Hf Hf O O O O Hf Hf O O O Hf O O Hf O Hf Hf Hf O O O Hf O O O O Hf O O Zr O O O O O O O O O V O O V O V O O O O V V V O O Zr O", "tags": "111010100110101011000100100011101000011111101111011010101000010100111010111121111111212121222221221212221222122122211111211122211122221122122121111111111111111111111111111", "positions_angstrom": [[2.265, 7.627, 13.16], [6.204, 9.81, 10.296], [1.432, 9.944, 11.082], [6.634, 8.382, 7.56], [4.863, 1.228, 12.542], [3.826, 2.789, 8.875], [7.489, 10.429, 11.048], [9.465, 2.589, 8.328], [0.504, 2.255, 7.864], [7.081, 7.797, 12.919], [1.024, 8.596, 10.259], [0.215, 10.23, 7.822], [5.456, 8.646, 11.113], [9.564, 5.928, 6.141], [5.085, 0.473, 10.026], [0.152, 10.073, 6.186], [8.558, 3.684, 12.443], [6.328, 2.817, 10.957], [8.408, 1.641, 5.891], [4.251, 2.934, 7.336], [5.741, 6.997, 7.562], [3.07, 10.14, 11.406], [5.97, 5.375, 7.483], [7.142, 5.053, 6.419], [6.883, 5.318, 11.528], [5.689, 0.572, 6.153], [8.088, 7.968, 7.017], [10.138, 7.206, 8.451], [9.519, 2.798, 11.49], [0.423, 3.533, 11.634], [6.082, 4.389, 10.462], [8.391, 1.663, 7.526], [3.351, 3.573, 10.154], [6.766, 9.087, 9.003], [2.854, 0.858, 6.199], [1.548, 0.157, 5.527], [4.211, 0.313, 5.483], [1.139, 0.688, 10.046], [10.338, 7.49, 10.072], [0.095, 2.322, 15.561], [4.483, 4.615, 10.627], [8.832, 9.601, 13.164], [2.006, 4.367, 9.779], [4.683, 4.481, 7.036], [8.665, 8.068, 12.686], [5.524, 8.076, 12.616], [4.694, 9.059, 13.58], [9.176, 2.596, 9.913], [3.076, 2.492, 6.274], [6.131, 2.229, 12.521], [0.257, 6.064, 10.701], [6.43, 4.784, 8.919], [9.113, 7.908, 11.097], [9.149, 4.119, 7.932], [7.304, 4.592, 12.95], [2.651, 0.53, 7.809], [2.29, 5.097, 12.199], [9.586, 7.378, 6.918], [9.504, 0.503, 5.493], [8.792, 3.213, 5.492], [6.974, 1.133, 5.303], [3.142, 2.289, 11.115], [6.045, 9.573, 6.648], [4.035, 0.939, 11.178], [5.433, 1.809, 7.19], [8.686, 4.574, 6.438], [9.59, 1.293, 12.036], [8.312, 0.384, 12.379], [1.161, 4.824, 11.076], [1.196, 0.878, 8.443], [7.291, 1.327, 13.188], [10.424, 8.464, 6.02], [8.574, 2.161, 20.874], [2.773, 8.785, 15.628], [1.305, 2.246, 20.825], [8.486, 6.278, 18.452], [10.159, 0.847, 22.733], [3.255, 3.436, 20.325], [4.724, 9.81, 20.186], [6.705, 7.181, 18.958], [5.108, 0.898, 18.899], [10.191, 3.701, 20.3], [10.134, 8.81, 20.458], [6.642, 8.64, 20.42], [6.659, 4.626, 24.121], [1.473, 4.694, 20.286], [4.91, 8.578, 24.486], [4.998, 2.135, 20.776], [4.91, 7.21, 23.016], [7.839, 2.634, 16.498], [3.154, 3.376, 22.536], [6.658, 6.094, 22.727], [10.162, 3.376, 22.539], [10.158, 4.625, 24.124], [3.157, 0.847, 22.73], [6.72, 3.523, 20.439], [4.906, 3.329, 24.486], [1.411, 8.575, 24.487], [2.425, 0.961, 14.506], [10.158, 6.095, 22.731], [5.051, 7.438, 20.918], [1.411, 3.328, 24.498], [1.408, 0.518, 24.548], [8.408, 0.521, 24.547], [2.432, 8.624, 18.366], [8.405, 5.773, 24.545], [6.666, 3.374, 22.538], [4.91, 0.519, 24.54], [5.279, 2.194, 17.29], [4.909, 1.96, 23.015], [6.666, 8.623, 22.532], [1.251, 1.032, 19.122], [1.408, 7.21, 23.013], [1.408, 5.771, 24.545], [8.409, 7.212, 23.013], [1.27, 6.312, 18.967], [9.764, 0.011, 19.118], [10.092, 7.558, 18.862], [9.483, 7.138, 13.742], [1.203, 7.521, 20.89], [10.159, 9.872, 24.119], [3.093, 8.604, 20.424], [6.974, 1.932, 19.149], [8.372, 4.74, 20.238], [3.16, 6.096, 22.731], [6.661, 9.875, 24.117], [10.161, 8.624, 22.532], [1.467, 9.97, 20.373], [4.969, 6.032, 19.266], [8.426, 7.602, 20.874], [1.408, 1.962, 23.022], [8.411, 1.964, 23.02], [3.158, 9.871, 24.117], [8.414, 3.33, 24.497], [8.797, 7.256, 16.506], [1.823, 5.993, 17.144], [3.158, 4.624, 24.122], [6.662, 0.846, 22.728], [4.977, 4.667, 20.78], [4.91, 5.772, 24.548], [8.412, 8.578, 24.489], [3.392, 4.974, 16.613], [3.158, 8.623, 22.53], [3.66, 4.447, 18.584], [2.743, 9.604, 13.746], [4.372, 6.945, 17.313], [2.559, 3.18, 16.241], [8.276, -0.392, 21.066], [10.306, 2.501, 18.626], [1.015, 9.879, 12.617], [1.593, 0.725, 17.143], [4.597, 9.857, 17.469], [3.256, 5.645, 14.709], [10.158, 5.057, 15.456], [3.586, 8.552, 17.102], [6.997, -0.398, 18.978], [7.604, 5.458, 14.257], [1.688, 1.782, 15.81], [3.174, 1.717, 19.11], [8.96, 6.197, 15.199], [6.065, 3.598, 13.373], [6.301, 4.437, 18.614], [3.15, 6.719, 19.696], [4.758, 6.624, 12.637], [6.37, 3.481, 17.045], [3.151, 6.24, 13.172], [8.257, 0.657, 19.73], [8.078, 5.013, 16.944], [10.158, 4.982, 18.502], [9.578, 3.564, 16.866], [5.449, 4.471, 16.077]]}, "run_times": ["melt and quench of 2 cells with the learned potential PET-MAD, 64 runs (171 atoms): 2,370 to 6,006 s each on 4 vCPUs (AMD EPYC, Intel Xeon).", "r²SCAN relaxation, 128 runs (171 atoms): 114 to 1,258 s each on 16 vCPUs (AMD EPYC, Intel Xeon).", "HSE06 single point, 3 runs (171 atoms): 1,173 to 1,382 s each on 16 vCPUs (Intel Xeon)."]}